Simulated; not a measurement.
{"formula": "Ba3Lu2O5Se", "space_group": "P4/mmm", "property": "refractive index and optical absorption", "method": {"name": "r²SCAN by independent particles, moved to HSE06's gap, without excitons, local fields, phonons or spin–orbit coupling", "program": "dft", "known_error": "In our tests on 54 crystals with direct gaps over 1.2 eV, it missed the refractive index measured below the gap by 3% on average, while Abbe numbers were about a quarter too high, and absorption near the edge was often only half the measured."}, "notes": ["r²SCAN puts lutetium's filled 4f level too high, so it may form the valence top here or mix into it, where a real crystal's doesn't.", "The onsets share the error of HSE06's gap. In our tests on 150 semiconductors to which it gave 1 to 4 eV, HSE06 missed the measured gap by 0.3 eV on average, and was up to about 1 eV too narrow in ionic ones.", "The remaining notes are on the crystal's structure and ground state.", "The gap in r²SCAN is typically 20 to 30% too narrow, by our tests."], "caution": "Some of these results are doubtful; see the notes after them.", "structure": {"cell": {"a": 4.326, "c": 11.508}, "sites": [["Ba", "1a", 0, 0, 0], ["Ba", "2g", 0, 0, 0.3451], ["Lu", "2h", 0.5, 0.5, 0.1802], ["O", "1c", 0.5, 0.5, 0], ["O", "4i", 0, 0.5, 0.2031], ["Se", "1d", 0.5, 0.5, 0.5]], "relaxed_in": "r²SCAN", "starting_structure": "a calculated one, made by putting other elements into a structure from the Materials Project or the Crystallography Open Database and relaxing it with the learned potential PET-OMat"}, "values": {"refractive_index_at_long_wavelengths": 2.08, "electronic_permittivity": 4.34, "refractive_index_at_589_nm": 2.14, "refractive_index_at_589_nm_by_polarisation": {"across c": 2.13, "along c": 2.18}, "birefringence_at_long_wavelengths": 0.043, "birefringence_at_589_nm": 0.052, "abbe_number": 24, "onset_of_direct_absorption_at_1_per_μm_eV": 4.23, "onset_above_band_gap_eV": 0.57, "onset_of_direct_absorption_at_10_per_μm_eV": 4.92, "direct_absorption_at_589_nm_per_μm": 0, "efficiency_of_an_ideal_solar_cell_0.5_μm_thick_by_direct_absorption_percent": 0.0}, "ground_state": {"method": "r²SCAN", "program": "dft", "energy_above_hull_meV_per_atom": 0, "magnetic_order": "none"}, "notes_on_the_results": {"notes": ["Every transition is moved up by 0.59 eV, which makes the least direct gap 3.66 eV, as in HSE06. That is also its band gap.", "The transition across r²SCAN's least direct gap, at Γ, is weak: its Kane energy 2|p|²/m is 0.03 eV, as a mean over polarisations (0.04 across c and 0.00 along c). That is summed over the 2 transitions within about 0.03 eV of the lowest. The first transition at that point whose mean Kane energy is 1 eV or more lies 0.64 eV higher.", "Direct absorption that is under 1 per μm, but can still matter in a thick piece, begins at the least direct gap of 3.66 eV.", "Some polarisation reaches 1 per μm at 4.09 eV, and at 4.25 eV all of them do, a spread of 0.16 eV. By axis, it is first reached at 4.09 eV across c and 4.25 eV along c.", "Up to 11 eV, the mean ε₂, smoothed by 0.1 eV, has peaks of 6.3 at 5.9 eV and 7.0 at 6.9 eV.", "Spin–orbit coupling, which is left out, narrows the least direct gap by 0.14 eV, and may move the onsets by as much."]}, "run_times": {"this_property": ["HSE06 single point with band energies (11 atoms, 36 k-points, bands at 2 k-points): 10 s on 16 vCPUs (AMD EPYC).", "r²SCAN single point with independent-particle optics (11 atoms, 100 k-points, 50-point k-mesh for the optics, 131 bands, k·p interpolation between the k-points): 71 s on 4 vCPUs (Intel Xeon).", "r²SCAN single point with independent-particle optics (11 atoms, 100 k-points, 1 k-point for the optics, 46 empty bands): 34 s on 4 vCPUs (Intel Xeon).", "Together these used 9.7 vCPU-minutes."]}}